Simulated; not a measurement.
{"material": "amorphous Al₀.₉Mg₀.₁O₁.₄₅ on 4H-SiC", "family": "amorphous insulators on GaN and silicon carbide", "design": {"channel": "4H-SiC", "host": "Al", "guest": "Mg", "share": 0.1, "nitrogen": 0}, "what": "one periodic stack of amorphous Al₀.₉Mg₀.₁O₁.₄₅ and 4H-SiC(0001), with two interfaces", "formula": "Al44Mg5C120H24O83Si120", "method": "Quenched from the melt with the learned potential PET-MAD, and partly relaxed in r²SCAN with the channel's inner planes held. The barriers use this stack's line-up, HSE06 edges for the channel, and dielectric-dependent PBE0 edges for the vibrating glass. The channel is two mirrored halves, whose backs are capped with hydrogen and face each other across a gap.", "check_against_measurements": {"summary": "Barriers for holes were compared with 18 photoemission values from three groups, mostly of simple oxides on GaN. A change of insulator within one group's values was 0.63 eV off, against 1.03 eV for predicting no change, but among the metal oxides alone it was hardly better than predicting no change. Barriers for electrons failed the same check (1.6 eV off, no better than no change), and oxynitrides, the interface's own dipole and the other properties are unchecked.", "properties": {"barrier for holes": {"bar": "missed, with an error in a change of 0.63 eV, where 0.5 was allowed and predicting no change gives 1.03", "least_change_taken_as_resolved": "0.65 eV"}}, "failed": {"barrier for electrons": "an error in a change of 1.63 eV, against a bar of 0.50 and 1.60 for predicting no change"}}, "known_limit": "Against 12 measured cases on GaN and SiC, ten of this method's conduction edges were within about 0.8 eV, as often high as low. MgO's was about 3 eV too low, and that of an oxide of Al and Ti 1.5 eV too high. So a change in the barrier for electrons between insulators was no better than predicting none.", "caveats": ["By our own rule, a cell is partly crystallised if its cations' strongest Bragg peak is over half a perfect crystal's. Glassy ones have 0.15 to 0.4 of it, and some lie between.", "The hybrid's gaps of these glasses can miss those of real films by about 2 eV either way. Silica's is 9.9 eV against a measured 8.9 (Afanas'ev and Stesmans, 2000), and MgO's barriers on GaN are 2.3 eV for holes and 0.1 for electrons, against a measured 1.2 and 2.8 (Supardan and colleagues, 2019)."], "against_photoemission": "This very pair wasn't compared. In the check's Al₂O₃ on 4H-SiC, the insulator's conduction edge over the channel's valence edge is 0.82 eV below one group's measured value, and the barrier for holes is 0.71 eV above one group's measured value. This design may miss by another amount.", "quench_ps": 13.8, "partly_crystallised": false, "strongest_bragg_peak_of_the_cations": 0.211, "barriers_ev": {"electrons": 0.336, "holes": 3.614}, "r2scan_gap_at_one_k_point_ev": 2.206, "largest_force_left_ev_angstrom": 0.046, "structure_from_learned_potential": {"lattice_angstrom": [[9.228, 5.328, 0.0], [-9.228, 5.328, 0.0], [0.0, 0.0, 44.984]], "sites_fractional": [["Si", 0.0053, 0.506, 0.6091], ["Si", 0.1707, 0.8439, 0.6093], ["Si", 0.0067, 0.0046, 0.6099], ["Si", 0.1718, 0.3424, 0.6094], ["Si", 0.3454, 0.6793, 0.6102], ["Si", 0.3394, 0.1781, 0.6089], ["Si", 0.5032, 0.5059, 0.6075], ["Si", 0.6729, 0.8374, 0.6075], ["Si", 0.5117, 0.0105, 0.6092], ["Si", 0.6688, 0.335, 0.6102], ["Si", 0.8362, 0.6684, 0.6094], ["Si", 0.8425, 0.1741, 0.6083], ["C", 0.1734, 0.6747, 0.5969], ["C", 0.3415, 0.0097, 0.5959], ["C", 0.1709, 0.1736, 0.5958], ["C", 0.3366, 0.5076, 0.5952], ["C", 0.5075, 0.8424, 0.5947], ["C", 0.5061, 0.3395, 0.5952], ["C", 0.671, 0.6693, 0.5943], ["C", 0.8406, 0.0059, 0.5956], ["C", 0.6749, 0.1739, 0.5951], ["C", 0.8359, 0.5015, 0.596], ["C", 0.002, 0.8369, 0.5951], ["C", 0.0066, 0.3402, 0.5949], ["Si", 0.1679, 0.6681, 0.5539], ["Si", 0.3347, 0.0017, 0.5535], ["Si", 0.1671, 0.1677, 0.5534], ["Si", 0.3334, 0.5014, 0.5532], ["Si", 0.5008, 0.8347, 0.553], ["Si", 0.5012, 0.3341, 0.5531], ["Si", 0.6674, 0.6668, 0.5528], ["Si", 0.8346, 0.0009, 0.5533], ["Si", 0.6678, 0.1678, 0.5531], ["Si", 0.8334, 0.4999, 0.5535], ["Si", 1.0, 0.8338, 0.5533], ["Si", 0.0011, 0.3344, 0.553], ["C", 0.1667, 0.5, 0.5394], ["C", 0.3333, 0.8333, 0.5394], ["C", 0.1667, 1.0, 0.5394], ["C", 0.3333, 0.3333, 0.5394], ["C", 0.5, 0.6667, 0.5394], ["C", 0.5, 0.1667, 0.5394], ["C", 0.6667, 0.5, 0.5394], ["C", 0.8333, 0.8333, 0.5394], ["C", 0.6667, 1.0, 0.5394], ["C", 0.8333, 0.3333, 0.5394], ["C", 0.0, 0.6667, 0.5394], ["C", 0.0, 0.1667, 0.5394], ["Si", 0.1667, 0.5, 0.4973], ["Si", 0.3333, 0.8333, 0.4973], ["Si", 0.1667, 1.0, 0.4973], ["Si", 0.3333, 0.3333, 0.4973], ["Si", 0.5, 0.6667, 0.4973], ["Si", 0.5, 0.1667, 0.4973], ["Si", 0.6667, 0.5, 0.4973], ["Si", 0.8333, 0.8333, 0.4973], ["Si", 0.6667, 1.0, 0.4973], ["Si", 0.8333, 0.3333, 0.4973], ["Si", 0.0, 0.6667, 0.4973], ["Si", 0.0, 0.1667, 0.4973], ["C", 0.1667, 0.6667, 0.4832], ["C", 0.3333, 0.0, 0.4832], ["C", 0.1667, 0.1667, 0.4832], ["C", 0.3333, 0.5, 0.4832], ["C", 0.5, 0.8333, 0.4832], ["C", 0.5, 0.3333, 0.4832], ["C", 0.6667, 0.6667, 0.4832], ["C", 0.8333, 0.0, 0.4832], ["C", 0.6667, 0.1667, 0.4832], ["C", 0.8333, 0.5, 0.4832], ["C", 0.0, 0.8333, 0.4832], ["C", 0.0, 0.3333, 0.4832], ["Si", 0.1667, 0.6667, 0.4413], ["Si", 0.3333, 0.0, 0.4413], ["Si", 0.1667, 0.1667, 0.4413], ["Si", 0.3333, 0.5, 0.4413], ["Si", 0.5, 0.8333, 0.4413], ["Si", 0.5, 0.3333, 0.4413], ["Si", 0.6667, 0.6667, 0.4413], ["Si", 0.8333, 0.0, 0.4413], ["Si", 0.6667, 0.1667, 0.4413], ["Si", 0.8333, 0.5, 0.4413], ["Si", 0.0, 0.8333, 0.4413], ["Si", 0.0, 0.3333, 0.4413], ["C", 1.0, 0.5, 0.4274], ["C", 0.1667, 0.8333, 0.4274], ["C", 0.0, 0.0, 0.4274], ["C", 0.1667, 0.3333, 0.4274], ["C", 0.3333, 0.6667, 0.4274], ["C", 0.3333, 0.1667, 0.4274], ["C", 0.5, 0.5, 0.4274], ["C", 0.6667, 0.8333, 0.4274], ["C", 0.5, 1.0, 0.4274], ["C", 0.6667, 0.3333, 0.4274], ["C", 0.8333, 0.6667, 0.4274], ["C", 0.8333, 0.1667, 0.4274], ["Si", 1.0, 0.5, 0.3853], ["Si", 0.1667, 0.8333, 0.3853], ["Si", 0.0, 0.0, 0.3853], ["Si", 0.1667, 0.3333, 0.3853], ["Si", 0.3333, 0.6667, 0.3853], ["Si", 0.3333, 0.1667, 0.3853], ["Si", 0.5, 0.5, 0.3853], ["Si", 0.6667, 0.8333, 0.3853], ["Si", 0.5, 1.0, 0.3853], ["Si", 0.6667, 0.3333, 0.3853], ["Si", 0.8333, 0.6667, 0.3853], ["Si", 0.8333, 0.1667, 0.3853], ["C", 0.1667, 0.6667, 0.3713], ["C", 0.3333, 0.0, 0.3713], ["C", 0.1667, 0.1667, 0.3713], ["C", 0.3333, 0.5, 0.3713], ["C", 0.5, 0.8333, 0.3713], ["C", 0.5, 0.3333, 0.3713], ["C", 0.6667, 0.6667, 0.3713], ["C", 0.8333, 0.0, 0.3713], ["C", 0.6667, 0.1667, 0.3713], ["C", 0.8333, 0.5, 0.3713], ["C", 0.0, 0.8333, 0.3713], ["C", 0.0, 0.3333, 0.3713], ["H", 0.1667, 0.6667, 0.3475], ["H", 0.3333, 0.0, 0.3475], ["H", 0.1667, 0.1667, 0.3475], ["H", 0.3333, 0.5, 0.3475], ["H", 0.5, 0.8333, 0.3475], ["H", 0.5, 0.3333, 0.3475], ["H", 0.6667, 0.6667, 0.3475], ["H", 0.8333, 0.0, 0.3475], ["H", 0.6667, 0.1667, 0.3475], ["H", 0.8333, 0.5, 0.3475], ["H", 0.0, 0.8333, 0.3475], ["H", 0.0, 0.3333, 0.3475], ["Si", 0.9998, 0.504, 0.0004], ["Si", 0.1665, 0.8355, 0.9986], ["Si", 0.0028, 0.0069, 0.9985], ["Si", 0.1645, 0.3388, 0.0029], ["Si", 0.3364, 0.6693, 1.0], ["Si", 0.3335, 0.1702, 0.9987], ["Si", 0.4993, 0.499, 0.0], ["Si", 0.6756, 0.8385, 0.9978], ["Si", 0.502, 0.0017, 0.9986], ["Si", 0.6613, 0.3313, 0.9999], ["Si", 0.8329, 0.6666, 0.9978], ["Si", 0.8268, 0.1664, 0.9993], ["C", 0.169, 0.6701, 0.0137], ["C", 0.3335, 0.0021, 0.0123], ["C", 0.1675, 0.1699, 0.0134], ["C", 0.335, 0.5034, 0.0149], ["C", 0.5044, 0.8353, 0.0126], ["C", 0.4972, 0.3334, 0.0144], ["C", 0.6677, 0.6675, 0.0124], ["C", 0.8368, 0.0047, 0.0135], ["C", 0.6644, 0.1669, 0.0144], ["C", 0.8315, 0.5011, 0.0133], ["C", 0.9989, 0.8361, 0.0123], ["C", 0.9946, 0.3341, 0.0141], ["Si", 0.1674, 0.6676, 0.0558], ["Si", 0.3335, 0.0005, 0.0551], ["Si", 0.1668, 0.1666, 0.0558], ["Si", 0.3342, 0.501, 0.0564], ["Si", 0.5012, 0.8338, 0.0552], ["Si", 0.4993, 0.333, 0.056], ["Si", 0.6672, 0.667, 0.0552], ["Si", 0.8339, 0.0007, 0.0555], ["Si", 0.6662, 0.1665, 0.0559], ["Si", 0.8328, 0.5004, 0.0555], ["Si", 0.9994, 0.8337, 0.0551], ["Si", 0.9982, 0.3332, 0.0561], ["C", 0.1667, 0.5, 0.0698], ["C", 0.3333, 0.8333, 0.0698], ["C", 0.1667, 1.0, 0.0698], ["C", 0.3333, 0.3333, 0.0698], ["C", 0.5, 0.6667, 0.0698], ["C", 0.5, 0.1667, 0.0698], ["C", 0.6667, 0.5, 0.0698], ["C", 0.8333, 0.8333, 0.0698], ["C", 0.6667, 1.0, 0.0698], ["C", 0.8333, 0.3333, 0.0698], ["C", 0.0, 0.6667, 0.0698], ["C", 0.0, 0.1667, 0.0698], ["Si", 0.1667, 0.5, 0.1119], ["Si", 0.3333, 0.8333, 0.1119], ["Si", 0.1667, 1.0, 0.1119], ["Si", 0.3333, 0.3333, 0.1119], ["Si", 0.5, 0.6667, 0.1119], ["Si", 0.5, 0.1667, 0.1119], ["Si", 0.6667, 0.5, 0.1119], ["Si", 0.8333, 0.8333, 0.1119], ["Si", 0.6667, 1.0, 0.1119], ["Si", 0.8333, 0.3333, 0.1119], ["Si", 0.0, 0.6667, 0.1119], ["Si", 0.0, 0.1667, 0.1119], ["C", 0.1667, 0.6667, 0.126], ["C", 0.3333, 0.0, 0.126], ["C", 0.1667, 0.1667, 0.126], ["C", 0.3333, 0.5, 0.126], ["C", 0.5, 0.8333, 0.126], ["C", 0.5, 0.3333, 0.126], ["C", 0.6667, 0.6667, 0.126], ["C", 0.8333, 0.0, 0.126], ["C", 0.6667, 0.1667, 0.126], ["C", 0.8333, 0.5, 0.126], ["C", 0.0, 0.8333, 0.126], ["C", 0.0, 0.3333, 0.126], ["Si", 0.1667, 0.6667, 0.1679], ["Si", 0.3333, 0.0, 0.1679], ["Si", 0.1667, 0.1667, 0.1679], ["Si", 0.3333, 0.5, 0.1679], ["Si", 0.5, 0.8333, 0.1679], ["Si", 0.5, 0.3333, 0.1679], ["Si", 0.6667, 0.6667, 0.1679], ["Si", 0.8333, 0.0, 0.1679], ["Si", 0.6667, 0.1667, 0.1679], ["Si", 0.8333, 0.5, 0.1679], ["Si", 0.0, 0.8333, 0.1679], ["Si", 0.0, 0.3333, 0.1679], ["C", 1.0, 0.5, 0.1818], ["C", 0.1667, 0.8333, 0.1818], ["C", 0.0, 0.0, 0.1818], ["C", 0.1667, 0.3333, 0.1818], ["C", 0.3333, 0.6667, 0.1818], ["C", 0.3333, 0.1667, 0.1818], ["C", 0.5, 0.5, 0.1818], ["C", 0.6667, 0.8333, 0.1818], ["C", 0.5, 1.0, 0.1818], ["C", 0.6667, 0.3333, 0.1818], ["C", 0.8333, 0.6667, 0.1818], ["C", 0.8333, 0.1667, 0.1818], ["Si", 1.0, 0.5, 0.2239], ["Si", 0.1667, 0.8333, 0.2239], ["Si", 0.0, 0.0, 0.2239], ["Si", 0.1667, 0.3333, 0.2239], ["Si", 0.3333, 0.6667, 0.2239], ["Si", 0.3333, 0.1667, 0.2239], ["Si", 0.5, 0.5, 0.2239], ["Si", 0.6667, 0.8333, 0.2239], ["Si", 0.5, 1.0, 0.2239], ["Si", 0.6667, 0.3333, 0.2239], ["Si", 0.8333, 0.6667, 0.2239], ["Si", 0.8333, 0.1667, 0.2239], ["C", 0.1667, 0.6667, 0.2379], ["C", 0.3333, 0.0, 0.2379], ["C", 0.1667, 0.1667, 0.2379], ["C", 0.3333, 0.5, 0.2379], ["C", 0.5, 0.8333, 0.2379], ["C", 0.5, 0.3333, 0.2379], ["C", 0.6667, 0.6667, 0.2379], ["C", 0.8333, 0.0, 0.2379], ["C", 0.6667, 0.1667, 0.2379], ["C", 0.8333, 0.5, 0.2379], ["C", 0.0, 0.8333, 0.2379], ["C", 0.0, 0.3333, 0.2379], ["H", 0.1667, 0.6667, 0.2617], ["H", 0.3333, 0.0, 0.2617], ["H", 0.1667, 0.1667, 0.2617], ["H", 0.3333, 0.5, 0.2617], ["H", 0.5, 0.8333, 0.2617], ["H", 0.5, 0.3333, 0.2617], ["H", 0.6667, 0.6667, 0.2617], ["H", 0.8333, 0.0, 0.2617], ["H", 0.6667, 0.1667, 0.2617], ["H", 0.8333, 0.5, 0.2617], ["H", 0.0, 0.8333, 0.2617], ["H", 0.0, 0.3333, 0.2617], ["O", 0.3716, 0.629, 0.8382], ["Al", 0.331, 0.3699, 0.6716], ["Al", 0.43, 0.4937, 0.8339], ["O", 0.3798, 0.7067, 0.6464], ["Al", 0.1676, 0.0179, 0.6715], ["Al", 0.0418, 0.6695, 0.9418], ["O", 0.5952, 0.1945, 0.7007], ["O", 0.7592, 0.9187, 0.7477], ["O", 0.5071, 0.8621, 0.9128], ["Al", 0.6492, 0.0464, 0.9355], ["Al", 0.8834, 0.5732, 0.7536], ["O", 0.1133, 0.4368, 0.7002], ["O", 0.71, 0.8576, 0.9624], ["O", 0.532, 0.0284, 0.646], ["O", 0.1825, 0.2833, 0.9185], ["O", 0.6892, 0.4243, 0.7428], ["O", 0.1059, 0.7447, 0.7487], ["Mg", 0.8375, 0.5012, 0.6693], ["O", 0.7394, 0.7553, 0.911], ["Al", 0.0177, 0.9882, 0.8686], ["Al", 0.8598, 0.9274, 0.9345], ["O", 0.6795, 0.7802, 0.8045], ["Al", 0.5189, 0.8094, 0.8219], ["Al", 0.7591, 0.316, 0.7249], ["O", 0.3293, 0.1748, 0.9614], ["O", 0.9245, 0.4136, 0.7542], ["O", 0.3873, 0.5478, 0.6898], ["Mg", 0.9872, 0.3288, 0.9437], ["Al", 0.3575, 0.2074, 0.8718], ["O", 0.1307, 0.4613, 0.8733], ["Al", 0.7305, 0.7397, 0.8395], ["O", 0.0582, 0.4048, 0.8151], ["O", 0.1055, 0.8747, 0.803], ["O", 0.6366, 0.4258, 0.9133], ["Al", 0.1812, 0.1224, 0.9317], ["O", 0.4284, 0.7443, 0.7853], ["Al", 0.022, 0.5502, 0.8883], ["O", 0.2032, 0.0582, 0.8542], ["O", 0.511, 0.0013, 0.9627], ["O", 0.8421, 0.664, 0.9608], ["Al", 0.5291, 0.672, 0.6641], ["O", 0.0161, 0.0006, 0.6464], ["Mg", 0.3423, 0.8706, 0.6665], ["Al", 0.8416, 0.1071, 0.7587], ["Al", 0.3522, 0.1245, 0.7605], ["O", 0.1942, 0.1976, 0.6921], ["O", 0.4827, 0.4878, 0.9635], ["Al", 0.0025, 0.7139, 0.8257], ["O", 0.4868, 0.5072, 0.6439], ["O", 0.3807, 0.4503, 0.7977], ["O", 0.6341, 0.8113, 0.8574], ["O", 0.5242, 0.9747, 0.8234], ["O", 0.8549, 0.1901, 0.6453], ["O", 0.9148, 0.567, 0.7976], ["O", 0.1561, 0.8243, 0.9624], ["Al", 0.3972, 0.5754, 0.772], ["Al", 0.6745, 0.4042, 0.8412], ["O", 0.3655, 0.284, 0.7446], ["O", 0.6706, 0.7373, 0.6934], ["Al", 0.0717, 0.4002, 0.738], ["O", 0.3612, 0.5609, 0.9128], ["O", 0.0276, 0.2158, 0.7422], ["O", 0.6721, 0.0094, 0.6944], ["Al", 0.8854, 0.3714, 0.798], ["O", 0.1638, 0.3602, 0.9669], ["Al", 0.4758, 0.2159, 0.6754], ["O", 0.1797, 0.8687, 0.6449], ["O", 0.7146, 0.1492, 0.7438], ["O", 0.0953, 0.656, 0.8488], ["Al", 0.2818, 0.6089, 0.7065], ["Al", 0.0104, 0.2047, 0.8192], ["O", 0.4674, 0.8198, 0.7231], ["O", 0.8332, 0.6574, 0.6457], ["O", 0.4159, 0.0136, 0.7483], ["Al", 0.5487, 0.0309, 0.7226], ["O", 0.1714, 0.6704, 0.9145], ["Al", 0.1769, 0.5499, 0.8396], ["O", 0.016, 0.024, 0.9608], ["Al", 0.5099, 0.2482, 0.9353], ["Al", 0.0731, 0.743, 0.7084], ["O", 0.1214, 0.1558, 0.8002], ["Al", 0.2437, 0.4104, 0.8904], ["Al", 0.1991, 0.0636, 0.8151], ["O", 0.0045, 0.512, 0.9639], ["O", 0.8654, 0.7371, 0.7612], ["Al", 0.5334, 0.4354, 0.7306], ["O", 0.9054, 0.5809, 0.711], ["O", 0.9984, 0.4937, 0.6458], ["O", 0.928, 0.636, 0.9096], ["O", 0.6573, 0.3173, 0.6478], ["O", 0.9152, 0.8002, 0.847], ["O", 0.8664, 0.181, 0.7941], ["O", 0.4896, 0.3745, 0.6925], ["Al", 0.0533, 0.8601, 0.7656], ["O", 0.6377, 0.3201, 0.9647], ["O", 0.3359, 0.0395, 0.6862], ["Al", 0.01, 0.3563, 0.6671], ["O", 0.3518, 0.171, 0.9091], ["O", 0.2196, 0.7269, 0.6964], ["O", 0.0285, 0.9857, 0.9077], ["O", 0.8168, 0.1663, 0.9626], ["O", 0.6971, 0.3028, 0.8104], ["O", 0.3424, 0.2054, 0.6458], ["Al", 0.7114, 0.7536, 0.7675], ["Al", 0.7012, 0.1531, 0.6697], ["O", 0.9212, 0.3865, 0.9102], ["O", 0.6233, 0.543, 0.8384], ["Mg", 0.3271, 0.8024, 0.7568], ["O", 0.5105, 0.2385, 0.8505], ["O", 0.7776, 0.0137, 0.9135], ["O", 0.6749, 0.8209, 0.6433], ["O", 0.8121, 0.4378, 0.8653], ["O", 0.1687, 0.3525, 0.6469], ["O", 0.3397, 0.3658, 0.8629], ["O", 0.2511, 0.5453, 0.7465], ["O", 0.6182, 0.1765, 0.9152], ["Mg", 0.8543, 0.8241, 0.6693], ["Al", 0.5295, 0.1353, 0.8197], ["O", 0.1597, 0.0315, 0.7503], ["Al", 0.7595, 0.6086, 0.9243], ["Al", 0.6479, 0.8467, 0.8962], ["Al", 0.3463, 0.7166, 0.9251], ["O", 0.5559, 0.6002, 0.7502], ["O", 0.9662, 0.1002, 0.8512], ["Al", 0.647, 0.8577, 0.7143], ["Al", 0.1748, 0.1843, 0.7308], ["Al", 0.7479, 0.3481, 0.9013], ["O", 0.8475, 0.317, 0.6898], ["Al", 0.3284, 0.4772, 0.9485], ["O", 0.3757, 0.1249, 0.7993], ["O", 0.3397, 0.6525, 0.9628], ["O", 0.0344, 0.8742, 0.6949]]}, "structure_after_r2scan": {"lattice_angstrom": [[9.228, 5.328, 0.0], [-9.228, 5.328, 0.0], [0.0, 0.0, 44.984]], "sites_fractional": [["Si", 0.0003, 0.4996, 0.6096], ["Si", 0.1659, 0.8377, 0.6094], ["Si", 0.0019, 0.9984, 0.6103], ["Si", 0.167, 0.3359, 0.6096], ["Si", 0.3407, 0.673, 0.6104], ["Si", 0.3344, 0.1721, 0.609], ["Si", 0.4989, 0.4998, 0.6078], ["Si", 0.6682, 0.8309, 0.6082], ["Si", 0.5069, 0.0044, 0.6094], ["Si", 0.6635, 0.3292, 0.6104], ["Si", 0.8322, 0.6626, 0.6098], ["Si", 0.8372, 0.1674, 0.6084], ["C", 0.169, 0.6689, 0.5972], ["C", 0.3372, 0.0044, 0.5962], ["C", 0.1665, 0.1681, 0.596], ["C", 0.3327, 0.5021, 0.5954], ["C", 0.5036, 0.837, 0.595], ["C", 0.5015, 0.3342, 0.5953], ["C", 0.6672, 0.6642, 0.5946], ["C", 0.8359, 0.0001, 0.5959], ["C", 0.6705, 0.1686, 0.5953], ["C", 0.8321, 0.4964, 0.5961], ["C", 0.9982, 0.8318, 0.5952], ["C", 0.002, 0.3346, 0.5952], ["Si", 0.1672, 0.667, 0.554], ["Si", 0.3342, 0.0009, 0.5536], ["Si", 0.1664, 0.1667, 0.5535], ["Si", 0.3327, 0.5006, 0.5533], ["Si", 0.5004, 0.834, 0.5532], ["Si", 0.5006, 0.3334, 0.5532], ["Si", 0.6669, 0.666, 0.553], ["Si", 0.8339, 0.9998, 0.5535], ["Si", 0.6673, 0.167, 0.5532], ["Si", 0.8327, 0.499, 0.5536], ["Si", 0.9992, 0.8328, 0.5534], ["Si", 0.0005, 0.3336, 0.5532], ["C", 0.1667, 0.5, 0.5394], ["C", 0.3333, 0.8333, 0.5394], ["C", 0.1667, 1.0, 0.5394], ["C", 0.3333, 0.3333, 0.5394], ["C", 0.5, 0.6667, 0.5394], ["C", 0.5, 0.1667, 0.5394], ["C", 0.6667, 0.5, 0.5394], ["C", 0.8333, 0.8333, 0.5394], ["C", 0.6667, 1.0, 0.5394], ["C", 0.8333, 0.3333, 0.5394], ["C", 0.0, 0.6667, 0.5394], ["C", 0.0, 0.1667, 0.5394], ["Si", 0.1667, 0.5, 0.4973], ["Si", 0.3333, 0.8333, 0.4973], ["Si", 0.1667, 1.0, 0.4973], ["Si", 0.3333, 0.3333, 0.4973], ["Si", 0.5, 0.6667, 0.4973], ["Si", 0.5, 0.1667, 0.4973], ["Si", 0.6667, 0.5, 0.4973], ["Si", 0.8333, 0.8333, 0.4973], ["Si", 0.6667, 1.0, 0.4973], ["Si", 0.8333, 0.3333, 0.4973], ["Si", 0.0, 0.6667, 0.4973], ["Si", 0.0, 0.1667, 0.4973], ["C", 0.1667, 0.6667, 0.4832], ["C", 0.3333, 0.0, 0.4832], ["C", 0.1667, 0.1667, 0.4832], ["C", 0.3333, 0.5, 0.4832], ["C", 0.5, 0.8333, 0.4832], ["C", 0.5, 0.3333, 0.4832], ["C", 0.6667, 0.6667, 0.4832], ["C", 0.8333, 0.0, 0.4832], ["C", 0.6667, 0.1667, 0.4832], ["C", 0.8333, 0.5, 0.4832], ["C", 0.0, 0.8333, 0.4832], ["C", 0.0, 0.3333, 0.4832], ["Si", 0.1667, 0.6667, 0.4413], ["Si", 0.3333, 0.0, 0.4413], ["Si", 0.1667, 0.1667, 0.4413], ["Si", 0.3333, 0.5, 0.4413], ["Si", 0.5, 0.8333, 0.4413], ["Si", 0.5, 0.3333, 0.4413], ["Si", 0.6667, 0.6667, 0.4413], ["Si", 0.8333, 0.0, 0.4413], ["Si", 0.6667, 0.1667, 0.4413], ["Si", 0.8333, 0.5, 0.4413], ["Si", 0.0, 0.8333, 0.4413], ["Si", 0.0, 0.3333, 0.4413], ["C", 1.0, 0.5, 0.4274], ["C", 0.1667, 0.8333, 0.4274], ["C", 0.0, 0.0, 0.4274], ["C", 0.1667, 0.3333, 0.4274], ["C", 0.3333, 0.6667, 0.4274], ["C", 0.3333, 0.1667, 0.4274], ["C", 0.5, 0.5, 0.4274], ["C", 0.6667, 0.8333, 0.4274], ["C", 0.5, 1.0, 0.4274], ["C", 0.6667, 0.3333, 0.4274], ["C", 0.8333, 0.6667, 0.4274], ["C", 0.8333, 0.1667, 0.4274], ["Si", 1.0, 0.5, 0.3853], ["Si", 0.1667, 0.8333, 0.3853], ["Si", 0.0, 0.0, 0.3853], ["Si", 0.1667, 0.3333, 0.3853], ["Si", 0.3333, 0.6667, 0.3853], ["Si", 0.3333, 0.1667, 0.3853], ["Si", 0.5, 0.5, 0.3853], ["Si", 0.6667, 0.8333, 0.3853], ["Si", 0.5, 1.0, 0.3853], ["Si", 0.6667, 0.3333, 0.3853], ["Si", 0.8333, 0.6667, 0.3853], ["Si", 0.8333, 0.1667, 0.3853], ["C", 0.1667, 0.6667, 0.3713], ["C", 0.3333, 0.0, 0.3713], ["C", 0.1667, 0.1667, 0.3713], ["C", 0.3333, 0.5, 0.3713], ["C", 0.5, 0.8333, 0.3713], ["C", 0.5, 0.3333, 0.3713], ["C", 0.6667, 0.6667, 0.3713], ["C", 0.8333, 0.0, 0.3713], ["C", 0.6667, 0.1667, 0.3713], ["C", 0.8333, 0.5, 0.3713], ["C", 0.0, 0.8333, 0.3713], ["C", 0.0, 0.3333, 0.3713], ["H", 0.1667, 0.6667, 0.3475], ["H", 0.3333, 0.0, 0.3475], ["H", 0.1667, 0.1667, 0.3475], ["H", 0.3333, 0.5, 0.3475], ["H", 0.5, 0.8333, 0.3475], ["H", 0.5, 0.3333, 0.3475], ["H", 0.6667, 0.6667, 0.3475], ["H", 0.8333, 0.0, 0.3475], ["H", 0.6667, 0.1667, 0.3475], ["H", 0.8333, 0.5, 0.3475], ["H", 0.0, 0.8333, 0.3475], ["H", 0.0, 0.3333, 0.3475], ["Si", 0.9981, 0.4993, 0.0001], ["Si", 0.1636, 0.8316, 0.9986], ["Si", 0.9994, 0.0025, 0.9992], ["Si", 0.164, 0.335, 0.0025], ["Si", 0.3343, 0.669, 0.0009], ["Si", 0.3311, 0.167, 0.9992], ["Si", 0.5014, 0.4982, 0.0011], ["Si", 0.6731, 0.835, 0.9989], ["Si", 0.5003, 0.9985, 0.9992], ["Si", 0.6584, 0.327, 1.0], ["Si", 0.8312, 0.6631, 0.9985], ["Si", 0.8255, 0.1633, 0.9994], ["C", 0.1665, 0.667, 0.0138], ["C", 0.3315, 0.999, 0.0123], ["C", 0.1654, 0.1668, 0.0136], ["C", 0.334, 0.5016, 0.0147], ["C", 0.5027, 0.8329, 0.0132], ["C", 0.4957, 0.331, 0.0147], ["C", 0.6677, 0.6659, 0.0133], ["C", 0.8347, 0.002, 0.0139], ["C", 0.6634, 0.1644, 0.0145], ["C", 0.8298, 0.4972, 0.0131], ["C", 0.9973, 0.8332, 0.0126], ["C", 0.9948, 0.3311, 0.0138], ["Si", 0.1668, 0.667, 0.0558], ["Si", 0.3331, 0.9998, 0.0551], ["Si", 0.1664, 0.1661, 0.0559], ["Si", 0.3339, 0.5006, 0.0564], ["Si", 0.5009, 0.8334, 0.0555], ["Si", 0.4989, 0.3325, 0.0561], ["Si", 0.6673, 0.6666, 0.0556], ["Si", 0.8337, 0.0004, 0.0557], ["Si", 0.6661, 0.1661, 0.0559], ["Si", 0.8324, 0.4994, 0.0554], ["Si", 0.9991, 0.8331, 0.0552], ["Si", 0.9981, 0.3325, 0.0559], ["C", 0.1667, 0.5, 0.0698], ["C", 0.3333, 0.8333, 0.0698], ["C", 0.1667, 1.0, 0.0698], ["C", 0.3333, 0.3333, 0.0698], ["C", 0.5, 0.6667, 0.0698], ["C", 0.5, 0.1667, 0.0698], ["C", 0.6667, 0.5, 0.0698], ["C", 0.8333, 0.8333, 0.0698], ["C", 0.6667, 1.0, 0.0698], ["C", 0.8333, 0.3333, 0.0698], ["C", 0.0, 0.6667, 0.0698], ["C", 0.0, 0.1667, 0.0698], ["Si", 0.1667, 0.5, 0.1119], ["Si", 0.3333, 0.8333, 0.1119], ["Si", 0.1667, 1.0, 0.1119], ["Si", 0.3333, 0.3333, 0.1119], ["Si", 0.5, 0.6667, 0.1119], ["Si", 0.5, 0.1667, 0.1119], ["Si", 0.6667, 0.5, 0.1119], ["Si", 0.8333, 0.8333, 0.1119], ["Si", 0.6667, 1.0, 0.1119], ["Si", 0.8333, 0.3333, 0.1119], ["Si", 0.0, 0.6667, 0.1119], ["Si", 0.0, 0.1667, 0.1119], ["C", 0.1667, 0.6667, 0.126], ["C", 0.3333, 0.0, 0.126], ["C", 0.1667, 0.1667, 0.126], ["C", 0.3333, 0.5, 0.126], ["C", 0.5, 0.8333, 0.126], ["C", 0.5, 0.3333, 0.126], ["C", 0.6667, 0.6667, 0.126], ["C", 0.8333, 0.0, 0.126], ["C", 0.6667, 0.1667, 0.126], ["C", 0.8333, 0.5, 0.126], ["C", 0.0, 0.8333, 0.126], ["C", 0.0, 0.3333, 0.126], ["Si", 0.1667, 0.6667, 0.1679], ["Si", 0.3333, 0.0, 0.1679], ["Si", 0.1667, 0.1667, 0.1679], ["Si", 0.3333, 0.5, 0.1679], ["Si", 0.5, 0.8333, 0.1679], ["Si", 0.5, 0.3333, 0.1679], ["Si", 0.6667, 0.6667, 0.1679], ["Si", 0.8333, 0.0, 0.1679], ["Si", 0.6667, 0.1667, 0.1679], ["Si", 0.8333, 0.5, 0.1679], ["Si", 0.0, 0.8333, 0.1679], ["Si", 0.0, 0.3333, 0.1679], ["C", 1.0, 0.5, 0.1818], ["C", 0.1667, 0.8333, 0.1818], ["C", 0.0, 0.0, 0.1818], ["C", 0.1667, 0.3333, 0.1818], ["C", 0.3333, 0.6667, 0.1818], ["C", 0.3333, 0.1667, 0.1818], ["C", 0.5, 0.5, 0.1818], ["C", 0.6667, 0.8333, 0.1818], ["C", 0.5, 1.0, 0.1818], ["C", 0.6667, 0.3333, 0.1818], ["C", 0.8333, 0.6667, 0.1818], ["C", 0.8333, 0.1667, 0.1818], ["Si", 1.0, 0.5, 0.2239], ["Si", 0.1667, 0.8333, 0.2239], ["Si", 0.0, 0.0, 0.2239], ["Si", 0.1667, 0.3333, 0.2239], ["Si", 0.3333, 0.6667, 0.2239], ["Si", 0.3333, 0.1667, 0.2239], ["Si", 0.5, 0.5, 0.2239], ["Si", 0.6667, 0.8333, 0.2239], ["Si", 0.5, 1.0, 0.2239], ["Si", 0.6667, 0.3333, 0.2239], ["Si", 0.8333, 0.6667, 0.2239], ["Si", 0.8333, 0.1667, 0.2239], ["C", 0.1667, 0.6667, 0.2379], ["C", 0.3333, 0.0, 0.2379], ["C", 0.1667, 0.1667, 0.2379], ["C", 0.3333, 0.5, 0.2379], ["C", 0.5, 0.8333, 0.2379], ["C", 0.5, 0.3333, 0.2379], ["C", 0.6667, 0.6667, 0.2379], ["C", 0.8333, 0.0, 0.2379], ["C", 0.6667, 0.1667, 0.2379], ["C", 0.8333, 0.5, 0.2379], ["C", 0.0, 0.8333, 0.2379], ["C", 0.0, 0.3333, 0.2379], ["H", 0.1667, 0.6667, 0.2617], ["H", 0.3333, 0.0, 0.2617], ["H", 0.1667, 0.1667, 0.2617], ["H", 0.3333, 0.5, 0.2617], ["H", 0.5, 0.8333, 0.2617], ["H", 0.5, 0.3333, 0.2617], ["H", 0.6667, 0.6667, 0.2617], ["H", 0.8333, 0.0, 0.2617], ["H", 0.6667, 0.1667, 0.2617], ["H", 0.8333, 0.5, 0.2617], ["H", 0.0, 0.8333, 0.2617], ["H", 0.0, 0.3333, 0.2617], ["O", 0.349, 0.6033, 0.8385], ["Al", 0.3198, 0.3531, 0.6717], ["Al", 0.4036, 0.4659, 0.8344], ["O", 0.3721, 0.6965, 0.6468], ["Al", 0.1564, 0.002, 0.6716], ["Al", 0.0292, 0.6595, 0.9423], ["O", 0.5823, 0.1754, 0.7006], ["O", 0.7391, 0.8948, 0.7487], ["O", 0.4919, 0.8442, 0.9126], ["Al", 0.6442, 0.0408, 0.9363], ["Al", 0.8663, 0.5509, 0.7537], ["O", 0.0985, 0.417, 0.7002], ["O", 0.7042, 0.849, 0.9634], ["O", 0.524, 0.0195, 0.6464], ["O", 0.1302, 0.244, 0.9167], ["O", 0.6723, 0.4015, 0.7432], ["O", 0.0868, 0.7222, 0.7493], ["Mg", 0.8242, 0.4872, 0.6693], ["O", 0.7228, 0.7391, 0.912], ["Al", 0.9934, 0.9603, 0.8698], ["Al", 0.8476, 0.9122, 0.9352], ["O", 0.6547, 0.7512, 0.8051], ["Al", 0.496, 0.7825, 0.8224], ["Al", 0.7428, 0.2944, 0.7251], ["O", 0.3228, 0.1701, 0.9618], ["O", 0.9069, 0.3909, 0.7543], ["O", 0.3739, 0.5312, 0.6898], ["Mg", 0.9881, 0.3074, 0.9411], ["Al", 0.3328, 0.1827, 0.8721], ["O", 0.1162, 0.4459, 0.8748], ["Al", 0.706, 0.7119, 0.8402], ["O", 0.0296, 0.3746, 0.8174], ["O", 0.0815, 0.8468, 0.8038], ["O", 0.621, 0.4117, 0.9145], ["Al", 0.1621, 0.1063, 0.9322], ["O", 0.4056, 0.7178, 0.7857], ["Al", 0.0088, 0.5344, 0.8892], ["O", 0.1783, 0.0327, 0.8551], ["O", 0.5075, 0.9935, 0.9634], ["O", 0.8379, 0.6578, 0.9612], ["Al", 0.5181, 0.6582, 0.6644], ["O", 0.0079, 0.9899, 0.6467], ["Mg", 0.3307, 0.855, 0.6668], ["Al", 0.8227, 0.084, 0.7591], ["Al", 0.3332, 0.102, 0.7612], ["O", 0.1809, 0.1801, 0.6925], ["O", 0.492, 0.4941, 0.9645], ["Al", 0.9772, 0.6854, 0.8262], ["O", 0.4806, 0.4962, 0.6443], ["O", 0.3535, 0.4219, 0.7983], ["O", 0.6123, 0.7859, 0.8582], ["O", 0.4988, 0.9465, 0.8246], ["O", 0.8461, 0.1783, 0.6456], ["O", 0.893, 0.5397, 0.7979], ["O", 0.1485, 0.8156, 0.9626], ["Al", 0.3751, 0.549, 0.7726], ["Al", 0.6479, 0.3765, 0.8416], ["O", 0.3479, 0.2617, 0.7452], ["O", 0.6569, 0.7193, 0.694], ["Al", 0.0529, 0.377, 0.7377], ["O", 0.3379, 0.536, 0.9148], ["O", 0.0086, 0.1925, 0.7424], ["O", 0.6587, 0.99, 0.6948], ["Al", 0.8612, 0.3445, 0.7988], ["O", 0.1704, 0.3556, 0.9662], ["Al", 0.4664, 0.2007, 0.6751], ["O", 0.1716, 0.8581, 0.6451], ["O", 0.6965, 0.1274, 0.7442], ["O", 0.0733, 0.6315, 0.8494], ["Al", 0.2652, 0.588, 0.7066], ["Al", 0.98, 0.1729, 0.8205], ["O", 0.4531, 0.8022, 0.7236], ["O", 0.8273, 0.6487, 0.646], ["O", 0.3995, 0.9938, 0.7488], ["Al", 0.5314, 0.0114, 0.7228], ["O", 0.1575, 0.6592, 0.9145], ["Al", 0.154, 0.5243, 0.8402], ["O", 0.0072, 0.0157, 0.9615], ["Al", 0.496, 0.235, 0.936], ["Al", 0.0576, 0.7245, 0.7087], ["O", 0.0895, 0.1227, 0.8013], ["Al", 0.2198, 0.3847, 0.8922], ["Al", 0.1725, 0.0349, 0.8158], ["O", 0.0026, 0.5042, 0.9637], ["O", 0.8453, 0.7127, 0.762], ["Al", 0.5163, 0.4124, 0.7312], ["O", 0.8894, 0.5632, 0.7112], ["O", 0.9881, 0.4814, 0.6463], ["O", 0.9113, 0.6173, 0.9103], ["O", 0.6481, 0.3092, 0.6479], ["O", 0.8901, 0.7703, 0.8477], ["O", 0.8414, 0.1547, 0.7947], ["O", 0.4759, 0.3558, 0.6931], ["Al", 0.0331, 0.837, 0.7662], ["O", 0.6276, 0.3084, 0.965], ["O", 0.3252, 0.025, 0.6865], ["Al", 0.998, 0.3416, 0.6669], ["O", 0.3323, 0.1574, 0.9098], ["O", 0.2054, 0.709, 0.697], ["O", 0.0092, 0.9576, 0.9089], ["O", 0.8137, 0.1595, 0.9626], ["O", 0.6725, 0.2749, 0.8112], ["O", 0.3345, 0.1952, 0.6461], ["Al", 0.6904, 0.7281, 0.7682], ["Al", 0.691, 0.1348, 0.6703], ["O", 0.9055, 0.3701, 0.9106], ["O", 0.5959, 0.5149, 0.8391], ["Mg", 0.3109, 0.7819, 0.7572], ["O", 0.4847, 0.211, 0.851], ["O", 0.7639, 0.9982, 0.9142], ["O", 0.6665, 0.8103, 0.644], ["O", 0.7867, 0.415, 0.8655], ["O", 0.1602, 0.3409, 0.6471], ["O", 0.315, 0.341, 0.8641], ["O", 0.2324, 0.5213, 0.7465], ["O", 0.6034, 0.1628, 0.9157], ["Mg", 0.8426, 0.8121, 0.6695], ["Al", 0.5047, 0.1072, 0.8206], ["O", 0.141, 0.0095, 0.7511], ["Al", 0.7447, 0.5941, 0.9254], ["Al", 0.634, 0.832, 0.8966], ["Al", 0.3309, 0.7025, 0.9247], ["O", 0.5353, 0.5743, 0.7512], ["O", 0.9348, 0.0663, 0.8522], ["Al", 0.6319, 0.8385, 0.7148], ["Al", 0.157, 0.1614, 0.731], ["Al", 0.7332, 0.3353, 0.902], ["O", 0.8349, 0.2984, 0.6904], ["Al", 0.3381, 0.49, 0.9523], ["O", 0.3497, 0.0963, 0.8001], ["O", 0.338, 0.6546, 0.9635], ["O", 0.0227, 0.8585, 0.6952]]}, "definitions": "The barrier for holes is the channel's valence edge less the insulator's, and that for electrons is the insulator's conduction edge less the channel's. By our own rule, the glass's valence edge passes over one filled level for every 20 anions, which in oxides usually puts it 0.2 to 0.7 eV under the highest, and with nitrogen can put it further. Its conduction edge passes over up to as many empty levels that are spread over fewer than ten atoms.", "run_times": ["r²SCAN and HSE06 on the channel's crystal (8 atoms): 8 s on 16 vCPUs (Intel Xeon).", "melt, quench and vibrations of the glass with PET-MAD, 6 runs (125 atoms): 3,907 to 4,171 s each on 4 vCPUs (AMD EPYC).", "r²SCAN relaxation of the glass in the DFT code, 6 runs (125 atoms): 93 to 195 s each on 16 vCPUs (AMD EPYC).", "levels of the glass in the DFT code, once with HSE06 and twice with dielectric-dependent PBE0, 6 runs (125 atoms): 194 to 330 s each on 16 vCPUs (AMD EPYC).", "melt and quench of the insulator on the channel with PET-MAD, 10 runs (300 atoms): 1,338 to 4,413 s each on 16 vCPUs (AMD EPYC).", "r²SCAN relaxation of the stack in the DFT code, 10 runs (396 atoms): 213 to 450 s each on 16 vCPUs (Intel Xeon)."]}